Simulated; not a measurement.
{"pair": "Ni–Pt", "atomic_numbers": [28, 78], "series": ["Short-range repulsion between Ni and another atom", "Short-range repulsion between Pt and another atom"], "about": "The energy of two neutral atoms as they're pushed together, over that of the separate atoms in the same method. It sets how an ion scatters and slows in plasma etching, sputtering and implantation. Each value is that of the lowest electronic state found with the nuclei at rest. A real collision can be too fast to stay in that state, and can eject electrons, and in a solid the neighbours change the last few eV.", "method": "All-electron calculations in PySCF, spin-unrestricted, with scalar relativity (spin-free X2C), Gaussian nuclei, density fitting and no spin–orbit coupling. The basis is Dyall's uncontracted all-electron triple-zeta one, to which we added even-tempered diffuse functions, and d and f functions in its gaps. It has no counterpoise correction. Of the functionals, r²SCAN is the main one, and only ωB97M-V has a term for dispersion.", "search": "At each distance r²SCAN searched the spins and the numbers of filled σ, π, δ and φ orbitals, in the like double-zeta basis, with real orbitals and the symmetry C2v. It moved one electron at a time, tried the neighbouring distances' configurations and orbitals, and tried opposite spins on the two atoms. The other methods ranked up to twelve of its configurations within 2 eV of its lowest, in that basis. Its own lowest few and each of theirs were then run in the triple-zeta basis, where each method gives its lowest. They all start from r²SCAN's orbitals, so they can miss a state that it puts higher or lacks, as where Hartree–Fock would part the two spins further, or slide into another of the same symmetry. No solution's stability was tested, so one may be a saddle point, and too high. For each free atom, up to eight within 2 eV were run in every method. A d-block atom was also run from every high-spin filling of its s and d orbitals, and of their hybrids. Under about 100 eV, Hartree–Fock then made a like search of its own for the pair, and gives the lower of its two results. MP2 and CCSD(T) weren't run on that search's states.", "correlated_methods": "CCSD(T) is unrestricted MP2 in the triple-zeta basis, plus the difference between CCSD(T) and MP2 in the double-zeta one, without its highest empty orbitals. For the pair it's the lowest over the configurations that are lowest in r²SCAN, ωB97M-V or MP2. A run with an amplitude over 0.6 has broken down, and isn't counted, for the pair or for an atom. CCSD(T) also needs the same Hartree–Fock determinant in both bases. So under 100 eV it isn't given where a jump in the difference between their MP2 correlation energies suggests otherwise, as at about 0.2% of points. MP2 and CCSD(T) correlate the outer 20 of the 106 electrons, and are given only at distances where a gap still lies between those and the rest. In MP2 tests of four heavy pairs that freeze shallow shells, that raised the repulsion by up to 4% at 20 to 110 eV, and by up to 16% at a few eV.", "formulas": "ZBL, Kr–C and Molière aren't calculations of this pair. They're the general screened Coulomb formulas that simulators of sputtering and implantation use, with the last two on Firsov's screening length, as in SDTrimSP's manual (Mutzke et al., report IPP 2019-02).", "numerical_checks": "A sample of 89 pairs was searched again, about twice as widely. Atoms with open d shells are the hardest to search, and there is one such atom in 39 of those pairs, and two in 14. Of the sample's 1845 distances, the second search was over 0.05 eV lower at 5 (at worst by 0.08 eV, for Mg–La at 2.2 Å, or 4% of its energy of 2.11 eV), and the first at 4 (at worst by 0.12 eV, for Br–Zr at 2 Å, or 7.1% of its energy of -1.67 eV). At 24 test geometries of 12 pairs, a much finer grid, exact integrals on the same density, and dropping fewer nearly dependent functions each moved r²SCAN's repulsion by at most 0.004 eV, and at most 0.7%.", "lab_check": "This sort of pair hasn't been checked against measurements, which we have only for pairs of noble gases. Pairs of noble gases missed our check against 26 curves of 14 pairs, which were fitted to the scattering of fast beams between 1954 and 1974, and mostly come from one review (Leonas, Sov. Phys. Usp. 15, 266 (1973)). At the middles of those curves, from 0.4 to 78 eV, r²SCAN's closest approach is off by a mean 5.4% (the mark was 5%, the signed mean is +3.7% and the worst 13%), CCSD(T)'s by 5.4% and the ZBL formula's by 9.7%. In its changes between pairs, of a mean 0.61 Å, r²SCAN is off by 21% (the mark was a third), with the right sign in 219 of the 222 over 0.1 Å.", "doubts": ["All the methods lack spin–orbit coupling, which is strong in Pt. In rough tests of six pairs with W, Pt, Pb or Bi (smeared r²SCAN without spin, in the double-zeta basis), it raised the repulsion by 8 to 48% at 2 to 5 eV, and moved it by up to 5% near 35 eV, and by at most 0.6% over 200 eV. So the last few eV are probably too low, and the free atom's spin needn't be the real one's.", "Some of these results are doubtful; see the notes after them."], "free_atoms_in_r²SCAN": {"Ni": {"spin": 2, "highest_filled_level_eV": -5.01}, "Pt": {"spin": 2, "highest_filled_level_eV": -5.54}}, "energies_eV": [{"distance_Å": 0.35, "r²SCAN": 7707.4, "LDA": 7689.9, "PBE0": 7702.5, "ωB97M-V": 7706.6, "Hartree–Fock": 7709.9, "ZBL": 8498.0, "Kr–C": 7748.0, "Molière": 8752.4}, {"distance_Å": 0.4, "r²SCAN": 5218.8, "LDA": 5205.2, "PBE0": 5215.3, "ωB97M-V": 5218.5, "Hartree–Fock": 5220.2, "ZBL": 5867.4, "Kr–C": 5307.5, "Molière": 6269.9}, {"distance_Å": 0.45, "r²SCAN": 3661.8, "LDA": 3650.6, "PBE0": 3659.3, "ωB97M-V": 3662.1, "Hartree–Fock": 3663.7, "ZBL": 4165.3, "Kr–C": 3733.1, "Molière": 4588.0}, {"distance_Å": 0.5, "r²SCAN": 2634.9, "LDA": 2625.4, "PBE0": 2633.1, "ωB97M-V": 2635.7, "Hartree–Fock": 2637.9, "ZBL": 3024.3, "Kr–C": 2684.0, "Molière": 3410.0}, {"distance_Å": 0.6, "r²SCAN": 1398.0, "LDA": 1391.1, "PBE0": 1397.2, "ωB97M-V": 1399.2, "Hartree–Fock": 1401.5, "ZBL": 1680.3, "Kr–C": 1461.9, "Molière": 1947.2}, {"distance_Å": 0.7, "r²SCAN": 757.7, "LDA": 753.0, "PBE0": 757.4, "ωB97M-V": 758.9, "Hartree–Fock": 760.0, "ZBL": 984.0, "Kr–C": 839.7, "Molière": 1146.7}, {"distance_Å": 0.8, "r²SCAN": 430.0, "LDA": 426.2, "PBE0": 429.9, "ωB97M-V": 431.0, "Hartree–Fock": 432.7, "ZBL": 599.3, "Kr–C": 501.2, "Molière": 689.9}, {"distance_Å": 0.9, "r²SCAN": 253.9, "LDA": 250.5, "PBE0": 254.0, "ωB97M-V": 255.0, "Hartree–Fock": 257.8, "MP2": 254.5, "CCSD(T)": 255.2, "ZBL": 376.4, "Kr–C": 307.6, "Molière": 421.8}, {"distance_Å": 1.0, "r²SCAN": 153.6, "LDA": 150.3, "PBE0": 153.9, "ωB97M-V": 154.7, "Hartree–Fock": 158.8, "MP2": 153.3, "CCSD(T)": 154.8, "ZBL": 242.6, "Kr–C": 192.8, "Molière": 261.1}, {"distance_Å": 1.1, "r²SCAN": 93.8, "LDA": 90.73, "PBE0": 94.37, "ωB97M-V": 95.01, "Hartree–Fock": 100.0, "MP2": 92.81, "CCSD(T)": 94.82, "ZBL": 159.9, "Kr–C": 122.7, "Molière": 163.3}, {"distance_Å": 1.2, "r²SCAN": 57.19, "LDA": 54.45, "PBE0": 57.99, "ωB97M-V": 58.58, "Hartree–Fock": 64.08, "MP2": 56.01, "CCSD(T)": 58.21, "ZBL": 107.6, "Kr–C": 78.99, "Molière": 103.0}, {"distance_Å": 1.3, "r²SCAN": 34.42, "LDA": 32.02, "PBE0": 35.35, "ωB97M-V": 35.98, "Hartree–Fock": 41.73, "MP2": 33.35, "CCSD(T)": 35.52, "ZBL": 73.67, "Kr–C": 51.34, "Molière": 65.37}, {"distance_Å": 1.4, "r²SCAN": 20.08, "LDA": 17.9, "PBE0": 21.07, "ωB97M-V": 21.71, "Hartree–Fock": 27.02, "MP2": 19.21, "CCSD(T)": 21.23, "ZBL": 51.31, "Kr–C": 33.62, "Molière": 41.76}, {"distance_Å": 1.5, "r²SCAN": 10.96, "LDA": 8.913, "PBE0": 11.89, "ωB97M-V": 12.5, "Hartree–Fock": 17.59, "MP2": 10.5, "CCSD(T)": 12.11, "ZBL": 36.28, "Kr–C": 22.15, "Molière": 26.81}, {"distance_Å": 1.6, "r²SCAN": 5.153, "LDA": 3.236, "PBE0": 5.995, "ωB97M-V": 6.562, "Hartree–Fock": 11.48, "MP2": 6.251, "CCSD(T)": 6.152, "ZBL": 26.0, "Kr–C": 14.66, "Molière": 17.29}, {"distance_Å": 1.8, "r²SCAN": -0.836, "LDA": -2.419, "PBE0": -0.068, "ωB97M-V": 0.415, "Hartree–Fock": 4.372, "MP2": 0.682, "CCSD(T)": -0.055, "ZBL": 13.85, "Kr–C": 6.508, "Molière": 7.272}, {"distance_Å": 2.0, "r²SCAN": -2.856, "LDA": -4.27, "PBE0": -2.152, "ωB97M-V": -1.694, "Hartree–Fock": 1.354, "MP2": -1.705, "CCSD(T)": -2.131, "ZBL": 7.669, "Kr–C": 2.926, "Molière": 3.097}], "closest_approach": {"about": "The turning point of a head-on collision with that energy in the centre-of-mass frame, by interpolating each method's energies.", "values": [{"energy_eV": 1, "distance_Å": {"r²SCAN": 1.713, "LDA": 1.657, "PBE0": 1.745, "ωB97M-V": 1.768, "MP2": 1.783, "CCSD(T)": 1.746, "ZBL": 2.764, "Kr–C": 2.273, "Molière": 2.268}, "formulas'_errors_in_%_of_r²SCAN's_distance": {"ZBL": 61.3, "Kr–C": 32.6, "Molière": 32.4}, "of_the_methods_but_Hartree–Fock": {"spread_in_%_of_r²SCAN's_distance": 7.3, "against_ZBL": "all stop the atoms closer together"}}, {"energy_eV": 3, "distance_Å": {"r²SCAN": 1.652, "LDA": 1.606, "PBE0": 1.674, "ωB97M-V": 1.69, "Hartree–Fock": 1.869, "MP2": 1.698, "CCSD(T)": 1.677, "ZBL": 2.34, "Kr–C": 1.994, "Molière": 2.007}, "formulas'_errors_in_%_of_r²SCAN's_distance": {"ZBL": 41.7, "Kr–C": 20.7, "Molière": 21.5}, "of_the_methods_but_Hartree–Fock": {"spread_in_%_of_r²SCAN's_distance": 5.6, "against_ZBL": "all stop the atoms closer together"}}, {"energy_eV": 10, "distance_Å": {"r²SCAN": 1.514, "LDA": 1.485, "PBE0": 1.528, "ωB97M-V": 1.537, "Hartree–Fock": 1.63, "MP2": 1.509, "CCSD(T)": 1.531, "ZBL": 1.909, "Kr–C": 1.694, "Molière": 1.726}, "formulas'_errors_in_%_of_r²SCAN's_distance": {"ZBL": 26.1, "Kr–C": 11.9, "Molière": 14.0}, "of_the_methods_but_Hartree–Fock": {"spread_in_%_of_r²SCAN's_distance": 3.4, "against_ZBL": "all stop the atoms closer together"}}, {"energy_eV": 30, "distance_Å": {"r²SCAN": 1.326, "LDA": 1.312, "PBE0": 1.332, "ωB97M-V": 1.337, "Hartree–Fock": 1.376, "MP2": 1.32, "CCSD(T)": 1.333, "ZBL": 1.557, "Kr–C": 1.427, "Molière": 1.475}, "formulas'_errors_in_%_of_r²SCAN's_distance": {"ZBL": 17.4, "Kr–C": 7.6, "Molière": 11.2}, "of_the_methods_but_Hartree–Fock": {"spread_in_%_of_r²SCAN's_distance": 1.9, "against_ZBL": "all stop the atoms closer together"}}, {"energy_eV": 100, "distance_Å": {"r²SCAN": 1.087, "LDA": 1.081, "PBE0": 1.088, "ωB97M-V": 1.089, "Hartree–Fock": 1.1, "MP2": 1.085, "CCSD(T)": 1.089, "ZBL": 1.219, "Kr–C": 1.146, "Molière": 1.206}, "formulas'_errors_in_%_of_r²SCAN's_distance": {"ZBL": 12.1, "Kr–C": 5.4, "Molière": 11.0}, "of_the_methods_but_Hartree–Fock": {"spread_in_%_of_r²SCAN's_distance": 0.8, "against_ZBL": "all stop the atoms closer together"}}, {"energy_eV": 300, "distance_Å": {"r²SCAN": 0.868, "LDA": 0.865, "PBE0": 0.868, "ωB97M-V": 0.868, "Hartree–Fock": 0.87, "ZBL": 0.951, "Kr–C": 0.905, "Molière": 0.971}, "formulas'_errors_in_%_of_r²SCAN's_distance": {"ZBL": 9.6, "Kr–C": 4.3, "Molière": 11.9}, "of_the_methods_but_Hartree–Fock": {"spread_in_%_of_r²SCAN's_distance": 0.3, "against_ZBL": "all stop the atoms closer together"}}, {"energy_eV": 1000, "distance_Å": {"r²SCAN": 0.654, "LDA": 0.653, "PBE0": 0.654, "ωB97M-V": 0.654, "Hartree–Fock": 0.654, "ZBL": 0.697, "Kr–C": 0.668, "Molière": 0.727}, "formulas'_errors_in_%_of_r²SCAN's_distance": {"ZBL": 6.6, "Kr–C": 2.1, "Molière": 11.1}, "of_the_methods_but_Hartree–Fock": {"spread_in_%_of_r²SCAN's_distance": 0.2, "against_ZBL": "all stop the atoms closer together"}}, {"energy_eV": 3000, "distance_Å": {"r²SCAN": 0.4801, "LDA": 0.4796, "PBE0": 0.48, "ωB97M-V": 0.4801, "Hartree–Fock": 0.4802, "ZBL": 0.501, "Kr–C": 0.4828, "Molière": 0.522}, "formulas'_errors_in_%_of_r²SCAN's_distance": {"ZBL": 4.4, "Kr–C": 0.6, "Molière": 8.8}, "of_the_methods_but_Hartree–Fock": {"spread_in_%_of_r²SCAN's_distance": 0.1, "against_ZBL": "all stop the atoms closer together"}}]}, "momentum_transfer_cross_section": {"about": "The classical scattering integral of 1 − cos θ over the impact area, at that energy in the centre-of-mass frame, by our own quadrature. A calculated curve counts only where it's positive, so the pair's attraction is left out. The nuclear stopping is the energy that the moving atom loses to one at rest, integrated over the impact area, and so is that area times half its loss in a head-on collision. It's for the elements' mean masses, and leaves out electronic stopping.", "values": [{"energy_eV": 100, "area_Å²": {"r²SCAN": 4.25, "LDA": 4.19, "PBE0": 4.26, "ωB97M-V": 4.27, "MP2": 4.2, "CCSD(T)": 4.27, "ZBL": 5.4, "Kr–C": 4.71, "Molière": 5.15}, "formulas'_errors_in_%_of_r²SCAN's_area": {"ZBL": 27.1, "Kr–C": 11.0, "Molière": 21.4}, "nuclear_stopping": {"Ni on Pt": {"energy_in_the_laboratory_eV": 130, "eV_Å²": {"r²SCAN": 196.0, "ZBL": 250.0}}, "Pt on Ni": {"energy_in_the_laboratory_eV": 432, "eV_Å²": {"r²SCAN": 653.0, "ZBL": 830.0}}}}, {"energy_eV": 300, "area_Å²": {"r²SCAN": 2.77, "LDA": 2.76, "PBE0": 2.77, "ωB97M-V": 2.78, "ZBL": 3.35, "Kr–C": 3.02, "Molière": 3.43}, "formulas'_errors_in_%_of_r²SCAN's_area": {"ZBL": 20.9, "Kr–C": 9.0, "Molière": 23.6}, "nuclear_stopping": {"Ni on Pt": {"energy_in_the_laboratory_eV": 390, "eV_Å²": {"r²SCAN": 385.0, "ZBL": 465.0}}, "Pt on Ni": {"energy_in_the_laboratory_eV": 1297, "eV_Å²": {"r²SCAN": 1280.0, "ZBL": 1550.0}}}}, {"energy_eV": 1000, "area_Å²": {"r²SCAN": 1.61, "LDA": 1.6, "PBE0": 1.61, "ωB97M-V": 1.61, "ZBL": 1.86, "Kr–C": 1.71, "Molière": 2.0}, "formulas'_errors_in_%_of_r²SCAN's_area": {"ZBL": 15.8, "Kr–C": 6.1, "Molière": 24.7}, "nuclear_stopping": {"Ni on Pt": {"energy_in_the_laboratory_eV": 1301, "eV_Å²": {"r²SCAN": 743.0, "ZBL": 861.0}}, "Pt on Ni": {"energy_in_the_laboratory_eV": 4324, "eV_Å²": {"r²SCAN": 2470.0, "ZBL": 2860.0}}}}, {"energy_eV": 3000, "area_Å²": {"r²SCAN": 0.909, "LDA": 0.907, "PBE0": 0.909, "ωB97M-V": 0.909, "ZBL": 1.0, "Kr–C": 0.927, "Molière": 1.1}, "formulas'_errors_in_%_of_r²SCAN's_area": {"ZBL": 10.3, "Kr–C": 1.9, "Molière": 20.7}, "nuclear_stopping": {"Ni on Pt": {"energy_in_the_laboratory_eV": 3903, "eV_Å²": {"r²SCAN": 1260.0, "ZBL": 1390.0}}, "Pt on Ni": {"energy_in_the_laboratory_eV": 12971, "eV_Å²": {"r²SCAN": 4190.0, "ZBL": 4620.0}}}}]}, "electronic_states": {"about": "In r²SCAN. The screening is the energy as a share of the bare nuclei's repulsion. The spin is the excess of electrons with one spin over those with the other, or 2S. Where S² is well over S(S + 1), the determinant mixes several spin states, and its spin needn't be the true ground state's. Other methods' spins are given where their lowest configuration's differs. A dipole is positive if the second atom's end is. The next configuration's energy is over the lowest's, and is given only where one that was run lies within 1 eV. It has to differ in its numbers of σ, π, δ or φ electrons, or of doubly filled orbitals.", "values": [{"distance_Å": 0.35, "screening": 0.0858, "electrons": "38 σ, 44 π, 20 δ, 4 φ", "spin": 0, "S²": 0.0, "highest_filled_level_eV": -5.3, "dipole_D": 0.78, "starts_tried": 4}, {"distance_Å": 0.4, "screening": 0.0664, "electrons": "38 σ, 44 π, 20 δ, 4 φ", "spin": 0, "S²": 0.0, "highest_filled_level_eV": -5.32, "dipole_D": 2.12, "starts_tried": 5}, {"distance_Å": 0.45, "screening": 0.0524, "electrons": "38 σ, 44 π, 20 δ, 4 φ", "spin": 0, "S²": 0.0, "highest_filled_level_eV": -5.31, "dipole_D": 2.89, "starts_tried": 6}, {"distance_Å": 0.5, "screening": 0.0419, "electrons": "38 σ, 44 π, 20 δ, 4 φ", "spin": 0, "S²": 0.0, "highest_filled_level_eV": -5.26, "dipole_D": 3.14, "starts_tried": 7}, {"distance_Å": 0.6, "screening": 0.0267, "electrons": "38 σ, 44 π, 20 δ, 4 φ", "spin": 0, "S²": 0.0, "highest_filled_level_eV": -5.7, "dipole_D": 1.7, "spin_in_other_methods": {"Hartree–Fock": 2}, "next_configuration_eV": 0.56, "starts_tried": 8}, {"distance_Å": 0.7, "screening": 0.0169, "electrons": "38 σ, 44 π, 20 δ, 4 φ", "spin": 0, "S²": 0.0, "highest_filled_level_eV": -5.11, "dipole_D": 1.85, "spin_in_other_methods": {"Hartree–Fock": 2}, "next_configuration_eV": 0.24, "starts_tried": 12}, {"distance_Å": 0.8, "screening": 0.0109, "electrons": "38 σ, 44 π, 20 δ, 4 φ", "spin": 0, "S²": 0.0, "highest_filled_level_eV": -4.92, "dipole_D": 1.96, "spin_in_other_methods": {"Hartree–Fock": 2}, "next_configuration_eV": 0.13, "starts_tried": 14}, {"distance_Å": 0.9, "screening": 0.00727, "electrons": "38 σ, 44 π, 20 δ, 4 φ", "spin": 0, "S²": 0.0, "highest_filled_level_eV": -4.76, "dipole_D": 1.98, "spin_in_other_methods": {"Hartree–Fock": 2}, "next_configuration_eV": 0.06, "starts_tried": 14}, {"distance_Å": 1.0, "screening": 0.00488, "electrons": "38 σ, 44 π, 20 δ, 4 φ", "spin": 0, "S²": 0.0, "highest_filled_level_eV": -4.53, "dipole_D": 1.92, "spin_in_other_methods": {"Hartree–Fock": 2}, "next_configuration_eV": 0.02, "starts_tried": 14}, {"distance_Å": 1.1, "screening": 0.00328, "electrons": "39 σ, 43 π, 20 δ, 4 φ", "spin": 2, "S²": 2.01, "highest_filled_level_eV": -4.64, "dipole_D": 1.82, "spin_in_other_methods": {"LDA": 0, "PBE0": 0, "ωB97M-V": 0, "MP2": 0, "CCSD(T)": 0}, "next_configuration_eV": 0.02, "starts_tried": 16}, {"distance_Å": 1.2, "screening": 0.00218, "electrons": "39 σ, 43 π, 20 δ, 4 φ", "spin": 2, "S²": 2.01, "highest_filled_level_eV": -4.41, "dipole_D": 1.37, "spin_in_other_methods": {"LDA": 0, "ωB97M-V": 0, "MP2": 0, "CCSD(T)": 0}, "next_configuration_eV": 0.11, "starts_tried": 33}, {"distance_Å": 1.3, "screening": 0.00142, "electrons": "39 σ, 43 π, 20 δ, 4 φ", "spin": 2, "S²": 2.01, "highest_filled_level_eV": -4.26, "dipole_D": 0.76, "spin_in_other_methods": {"LDA": 0, "ωB97M-V": 0, "MP2": 0, "CCSD(T)": 0}, "next_configuration_eV": 0.23, "starts_tried": 35}, {"distance_Å": 1.4, "screening": 0.000894, "electrons": "39 σ, 43 π, 20 δ, 4 φ", "spin": 2, "S²": 2.02, "highest_filled_level_eV": -4.14, "dipole_D": 0.15, "spin_in_other_methods": {"Hartree–Fock": 4, "MP2": 0, "CCSD(T)": 0}, "next_configuration_eV": 0.31, "starts_tried": 35}, {"distance_Å": 1.5, "screening": 0.000523, "electrons": "39 σ, 43 π, 20 δ, 4 φ", "spin": 2, "S²": 2.02, "highest_filled_level_eV": -4.06, "dipole_D": -0.4, "spin_in_other_methods": {"Hartree–Fock": 4, "MP2": 0}, "next_configuration_eV": 0.12, "starts_tried": 38}, {"distance_Å": 1.6, "screening": 0.000262, "electrons": "39 σ, 43 π, 20 δ, 4 φ", "spin": 2, "S²": 2.02, "highest_filled_level_eV": -4.09, "dipole_D": -0.82, "next_configuration_eV": 0.02, "starts_tried": 37}, {"distance_Å": 1.8, "screening": -4.78e-05, "electrons": "40 σ, 42 π, 20 δ, 4 φ", "spin": 2, "S²": 2.01, "highest_filled_level_eV": -4.45, "dipole_D": -1.7, "next_configuration_eV": 0.07, "starts_tried": 40}, {"distance_Å": 2.0, "screening": -0.000182, "electrons": "40 σ, 42 π, 20 δ, 4 φ", "spin": 2, "S²": 2.02, "highest_filled_level_eV": -4.79, "dipole_D": -2.05, "spin_in_other_methods": {"MP2": 0}, "next_configuration_eV": 0.05, "starts_tried": 38}]}, "convergence_with_the_basis": [{"distance_Å": 0.5, "r²SCAN_eV": {"double_zeta": 2678.2, "triple_zeta": 2634.9, "quadruple_zeta": 2631.0}, "triple_over_quadruple_in_%": 0.1}, {"distance_Å": 0.9, "r²SCAN_eV": {"double_zeta": 259.0, "triple_zeta": 253.9, "quadruple_zeta": 252.9}, "triple_over_quadruple_in_%": 0.4}, {"distance_Å": 1.3, "r²SCAN_eV": {"double_zeta": 35.24, "triple_zeta": 34.42, "quadruple_zeta": 34.25}, "triple_over_quadruple_in_%": 0.5}, {"distance_Å": 1.6, "r²SCAN_eV": {"double_zeta": 5.328, "triple_zeta": 5.153, "quadruple_zeta": 5.138}, "triple_over_quadruple_in_%": 0.3}], "against_VASP": {"about": "How close VASP's PAW files can come. These are other runs than those above: r²SCAN without spin and with Fermi smearing of 0.3 eV, for the pair and its atoms, so that both codes treat spin and occupations alike. The values are free energies. VASP had its PBE-made files, a cubic box of 11 Å and the stated cutoff. Its error is against PySCF with all electrons, and includes those of its frozen cores, its overlapping spheres, its cutoff and its box, and that of PySCF's basis. The box's reached 3.5% in tests with Cs, at 3 eV. VASP's error is given as a percentage only where the all-electron repulsion is over 3 eV. A null is a run that didn't converge or finish, as VASP's may not where its spheres overlap far.", "values": [{"distance_Å": 1.0, "all_electrons_eV": 153.2, "VASP_eV": {"Ni and Pt at 400 eV": 49.09, "Ni_pv and Pt_pv at 400 eV": 156.1, "Ni_sv_GW and Pt_sv_GW at 900 eV": 201.7}, "error_in_%": {"Ni and Pt at 400 eV": -67.9, "Ni_pv and Pt_pv at 400 eV": 1.9, "Ni_sv_GW and Pt_sv_GW at 900 eV": 31.7}}, {"distance_Å": 1.1, "all_electrons_eV": 93.36, "VASP_eV": {"Ni and Pt at 400 eV": 31.71, "Ni_pv and Pt_pv at 400 eV": 94.55, "Ni_sv_GW and Pt_sv_GW at 900 eV": 117.0}, "error_in_%": {"Ni and Pt at 400 eV": -66.0, "Ni_pv and Pt_pv at 400 eV": 1.3, "Ni_sv_GW and Pt_sv_GW at 900 eV": 25.3}}, {"distance_Å": 1.2, "all_electrons_eV": 56.78, "VASP_eV": {"Ni and Pt at 400 eV": 22.19, "Ni_pv and Pt_pv at 400 eV": 58.26, "Ni_sv_GW and Pt_sv_GW at 900 eV": 67.25}, "error_in_%": {"Ni and Pt at 400 eV": -60.9, "Ni_pv and Pt_pv at 400 eV": 2.6, "Ni_sv_GW and Pt_sv_GW at 900 eV": 18.5}}, {"distance_Å": 1.3, "all_electrons_eV": 34.03, "VASP_eV": {"Ni and Pt at 400 eV": 16.05, "Ni_pv and Pt_pv at 400 eV": 35.89, "Ni_sv_GW and Pt_sv_GW at 900 eV": 38.27}, "error_in_%": {"Ni and Pt at 400 eV": -52.9, "Ni_pv and Pt_pv at 400 eV": 5.5, "Ni_sv_GW and Pt_sv_GW at 900 eV": 12.4}}, {"distance_Å": 1.4, "all_electrons_eV": 19.73, "VASP_eV": {"Ni and Pt at 400 eV": 11.24, "Ni_pv and Pt_pv at 400 eV": 21.44, "Ni_sv_GW and Pt_sv_GW at 900 eV": 21.35}, "error_in_%": {"Ni and Pt at 400 eV": -43.0, "Ni_pv and Pt_pv at 400 eV": 8.7, "Ni_sv_GW and Pt_sv_GW at 900 eV": 8.2}}, {"distance_Å": 1.5, "all_electrons_eV": 10.65, "VASP_eV": {"Ni and Pt at 400 eV": 7.119, "Ni_pv and Pt_pv at 400 eV": 11.84, "Ni_sv_GW and Pt_sv_GW at 900 eV": 11.3}, "error_in_%": {"Ni and Pt at 400 eV": -33.2, "Ni_pv and Pt_pv at 400 eV": 11.2, "Ni_sv_GW and Pt_sv_GW at 900 eV": 6.0}}, {"distance_Å": 1.6, "all_electrons_eV": 4.89, "VASP_eV": {"Ni and Pt at 400 eV": 3.644, "Ni_pv and Pt_pv at 400 eV": 5.541, "Ni_sv_GW and Pt_sv_GW at 900 eV": 5.168}, "error_in_%": {"Ni and Pt at 400 eV": -25.5, "Ni_pv and Pt_pv at 400 eV": 13.3, "Ni_sv_GW and Pt_sv_GW at 900 eV": 5.7}}, {"distance_Å": 1.8, "all_electrons_eV": -0.968, "VASP_eV": {"Ni and Pt at 400 eV": -1.024, "Ni_pv and Pt_pv at 400 eV": -0.829, "Ni_sv_GW and Pt_sv_GW at 900 eV": -0.889}}, {"distance_Å": 2.0, "all_electrons_eV": -2.991, "VASP_eV": {"Ni and Pt at 400 eV": -2.947, "Ni_pv and Pt_pv at 400 eV": -2.95, "Ni_sv_GW and Pt_sv_GW at 900 eV": -2.954}}, {"distance_Å": 2.2, "all_electrons_eV": -3.391, "VASP_eV": {"Ni and Pt at 400 eV": -3.342, "Ni_pv and Pt_pv at 400 eV": -3.367, "Ni_sv_GW and Pt_sv_GW at 900 eV": -3.362}}, {"distance_Å": 2.4, "all_electrons_eV": -3.153, "VASP_eV": {"Ni and Pt at 400 eV": -3.111, "Ni_pv and Pt_pv at 400 eV": -3.131, "Ni_sv_GW and Pt_sv_GW at 900 eV": -3.127}}]}, "notes_on_the_results": {"doubts": ["The free Ni atom was run several times, for different pairs, and ended in determinants within 0.001 eV of each other, which differ in how its open shell is filled. Their highest filled levels run from -5.02 to -4.99 eV, so that level is unsure by 0.6%.", "At 1.5, 1.8, 2 Å a coupled-cluster amplitude is over 0.25, so one determinant describes the pair poorly, and MP2 and CCSD(T) are less sure there.", "At 1.5 Å MP2 is over 1.5 eV and over 10% from CCSD(T), so its second order isn't enough there."]}, "run_times": ["a free atom's levels in PySCF, in r²SCAN and then Hartree–Fock, to choose its frozen core, 2 runs (1 atoms): 10 to 14 s each on 16 vCPUs (AMD EPYC).", "all-electron runs of a free atom in PySCF: a search of its configurations in r²SCAN, and then LDA, PBE0, ωB97M-V, Hartree–Fock, MP2 and CCSD(T), 2 runs (1 atoms): 80 to 421 s each on 16 vCPUs (AMD EPYC).", "all-electron runs of the pair at each distance in PySCF: a search of its configurations in r²SCAN, and then LDA, PBE0, ωB97M-V, Hartree–Fock, MP2 and CCSD(T) (2 atoms): 13,213 s on 32 vCPUs (Intel Xeon).", "a search of the pair's configurations, in all-electron Hartree–Fock in PySCF (2 atoms): 4,298 s on 32 vCPUs (Intel Xeon).", "all-electron runs of a free atom in PySCF, from each high-spin filling of its s and d orbitals: r²SCAN, LDA, PBE0, ωB97M-V, Hartree–Fock, MP2 and CCSD(T), 2 runs (1 atoms): 100 to 360 s each on 16 vCPUs (AMD EPYC).", "all-electron r²SCAN single points without spin in PySCF, of the pair and its atoms (2 atoms): 356 s on 16 vCPUs (AMD EPYC)."]}